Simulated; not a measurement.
{"formula": "LaRh2", "space_group": "Fd-3m", "property": "relaxed structure and ground state", "method": {"name": "optB88-vdW", "program": "VASP 6.6.1", "in_general": "The crystal is relaxed with density functional theory in VASP, a plane-wave PAW code, using optB88-vdW, a nonlocal van der Waals functional, with spin. DFT starts from a learned potential's guess (PET-MAD or PET-OMat) where that lies near the starting structure, and from the starting structure too where the guess goes far. A few collinear magnetic orders are tried wherever a moment survives, and the relaxation keeps the starting symmetry unless such an order lowers it. All this is at 0 K, for perfectly ordered crystals, without zero-point energy, spin–orbit coupling or a Hubbard U. VASP gives the energies, forces and stresses, and our own optimiser moves the atoms and the cell, with the stress corrected for the finite cutoff."}, "values": {"volume_Å3_per_atom": 18.97, "density_g_per_cm3": 10.06, "formation_energy_eV_per_atom": -0.735, "band_gap_eV": 0.0, "magnetic_order": "none"}, "structure": {"origin_choice": 2, "cell": {"a": 7.693}, "sites": [["La", "8a", 0.125, 0.125, 0.125], ["Rh", "16d", 0.5, 0.5, 0.5]], "relaxed_in": "optB88-vdW", "starting_structure": "a measured one from the Crystallography Open Database", "before_relaxation": {"space_group": "Fd-3m", "origin_choice": 2, "cell": {"a": 7.628}, "sites": [["La", "8a", 0.125, 0.125, 0.125], ["Rh", "16d", 0.5, 0.5, 0.5]]}}, "measured": ["Measured at an unlisted temperature: a = 7.628 Å (Transactions of the Metallurgical Society of AIME 245, 1561, 1969; COD 1539384). The relaxed volume is 2.6% larger."], "notes_on_the_results": {"notes": ["Relaxed LaRh₂: space group Fd-3m, 6 atoms in the primitive cell, 18.97 Å³ per atom, 10.06 g/cm³", "Neighbours: La has 12 Rh at 3.19 Å and 4 La at 3.33 Å. Rh has 6 Rh at 2.72 Å and 6 La at 3.19 Å [icosahedron].", "Formation energy: −0.735 eV per atom, from double hcp La (space group P6_3/mmc) and fcc Rh (space group Fm-3m).", "Magnetism: no moments. No lower state came from starting with parallel spins.", "Band gap (optB88-vdW): none, so it is a metal. The density of states at the Fermi level, averaged over about 0.1 eV, is 0.48 per eV per atom."]}, "run_times": {"this_calculation": ["The learned potential PET-MAD, first guess at the structure, which DFT may not use (6 atoms): 12 s on 4 vCPUs (AMD EPYC).", "VASP, optB88-vdW single point, 4 runs (6 atoms): from 46 s (4×4×4 k-mesh, spin-polarised, light settings) to 72 s (6×6×6 k-mesh, spin-polarised, light settings) on 16 vCPUs (AMD EPYC), summing to 4.1 min.", "The learned potential PET-OMat, finite-difference Hessian to precondition DFT's relaxation (6 atoms): 9 s on 4 vCPUs (AMD EPYC).", "VASP, optB88-vdW relaxation (6 atoms, 6×6×6 k-mesh, 2 steps): 1.8 min on 16 vCPUs (AMD EPYC).", "VASP, optB88-vdW single point with band energies (6 atoms, 7×7×7 k-mesh, bands at 45 k-points): 1.8 min on 16 vCPUs (AMD EPYC).", "Together these used 2.1 vCPU-hours."]}}